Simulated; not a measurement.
{"formula": "Ca3AgIn", "space_group": "Cmcm", "property": "relaxed structure and formation energy", "method": {"name": "r²SCAN", "program": "dft", "known_error": "On alloys and other crystals with few anions or none in our tests, it missed measured formation enthalpies by 0.05 eV per atom and volumes by 1.5% on average. Its competing phases and elements may have used any of our builds. Put on one zero, their energies agreed within 0.13 meV per atom in nine of ten, but about one magnetic run in fifty ended in another state."}, "notes": ["A learned potential took the relaxation's first steps, and DFT finished it. No distortion of lower symmetry was looked for, except any that an order of spins or orbitals brings, so the crystal may be unstable against one.", "The hull is built from a list of measured and predicted phases of these elements, in the same method. Most of those were relaxed by a learned potential and then loosely by DFT, which in a few left the potential's cell as it was.", "In our tests the cohesive energies of 22 transition metals missed by 0.4 eV per atom on average, and a compound carries its elements' errors in proportion.", "The states at the Fermi level are averaged over about 0.1 eV.", "A label such as Ca1 counts that element's sites, in the structure's order.", "The formation energy is relative to fcc Ca, fcc Ag and tetragonal In.", "Our list of phases has no other structure of this formula, so none was compared."], "structure": {"cell": {"a": 5.372, "b": 20.857, "c": 5.36}, "sites": [["Ca", "4c", 0, 0.072, 0.25], ["Ca", "4c", 0, 0.2492, 0.25], ["Ca", "4c", 0, 0.4261, 0.25], ["Ag", "4c", 0, 0.66, 0.25], ["In", "4c", 0, 0.842, 0.25]], "relaxed_in": "r²SCAN", "before_relaxation": {"source": "a calculated one from the Alexandria database", "space_group": "Cmcm", "cell": {"a": 5.409, "b": 20.607, "c": 5.403}, "sites": [["Ca", "4c", 0, 0.0697, 0.25], ["Ca", "4c", 0, 0.2492, 0.25], ["Ca", "4c", 0, 0.4284, 0.25], ["Ag", "4c", 0, 0.6578, 0.25], ["In", "4c", 0, 0.8438, 0.25]]}}, "values": {"formation_energy_eV_per_atom": -0.348, "energy_above_hull_meV_per_atom": 60, "cohesive_energy_eV_per_atom": 2.65, "band_gap_eV": 0.0, "states_at_fermi_level_per_eV_per_atom": 0.66, "unenhanced_sommerfeld_coefficient_mJ_per_K2_per_mol_of_atoms": 1.56, "density_g_per_cm3": 3.79, "volume_Å3_per_atom": 30.03, "magnetic_order": "none", "dimensions_of_bonding": 3, "is_polar": false, "nearest_neighbours_Å": {"Ca–In": 3.21, "Ca–Ag": 3.23}, "neighbours": {"Ca1": "2 In at 3.22 Å, 2 Ag at 3.25 Å and 9 Ca at 3.69 to 4.06 Å", "Ca2": "4 Ag (2 at 3.27 and 2 at 3.28 Å), 4 In (2 at 3.29 and 2 at 3.31 Å) and 6 Ca (2 at 3.69 and 4 at 3.79 Å)", "Ca3": "2 In at 3.21 Å, 2 Ag at 3.23 Å and 9 Ca at 3.69 to 4.09 Å", "Ag": "8 Ca at 3.23 to 3.28 Å [cube]", "In": "8 Ca at 3.21 to 3.31 Å"}, "shortest_distances_of_other_pairs_Å": {"Ag–In": 3.79}, "lowest_mixture_of_other_formulas": [{"formula": "Ca5Ag2In", "space_group": "I4/mcm", "share_of_atoms": 0.8, "formation_energy_eV_per_atom": -0.364, "structure_is_from": "Alexandria"}, {"formula": "CaIn", "space_group": "I4/mmm", "share_of_atoms": 0.2, "formation_energy_eV_per_atom": -0.586, "structure_is_from": "the Materials Project"}], "energy_above_that_mixture_meV_per_atom": 60}, "notes_on_the_results": {"notes": ["No lower state came from starting with parallel or opposed spins. The first, coarse run had moments, which died in the relaxation."]}, "run_times": {"relaxation_and_ground_state": ["The learned potential PET-MAD, first guess at the structure, which DFT may not use (10 atoms): 12 s on 4 vCPUs (AMD EPYC).", "r²SCAN single point, 8 runs (10 atoms): from 9 s (128 k-points, light settings) to 66 s (128 k-points, spin-polarised, light settings) on 4 vCPUs (AMD EPYC), summing to 4.4 min.", "r²SCAN single point, 2 runs (20 atoms, spin-polarised, light settings): 16 s (64 k-points) and 53 s (96 k-points) on 16 vCPUs (AMD EPYC).", "r²SCAN relaxation, 3 runs (10 atoms): from 15 s (320 k-points, 3 steps) to 38 s (128 k-points, spin-polarised, 5 steps) on 16 vCPUs, summing to 84 s.", "r²SCAN single point with band energies (10 atoms, 144 k-points, bands at 147 k-points): 17 s on 16 vCPUs (AMD EPYC).", "Together these used 64 vCPU-minutes."]}}